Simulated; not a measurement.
{"formula": "ZrSn2Se4", "space_group": "Pbam", "property": "Seebeck coefficient against doping and temperature", "of": {"carriers": "holes"}, "method": {"name": "Boltzmann equation at a constant relaxation time, on HSE06's bands with spin–orbit coupling, as our own script fitted them to its levels and r²SCAN's", "program": "The DFT code and BoltzTraP2 26.3.1", "known_error": "In our tests on 16 doped crystals with gaps under 1 eV in r²SCAN, it missed 66 measured coefficients by 20 μV/K in the median, and nine in ten by under 70. Our checks add no k-points between the lines that a note describes, so a value can occasionally be off by several times what they show, above all where many bands cross near an edge, as in a supercell."}, "notes": ["Each mass is that of one parabolic band with as many holes and the same conductivity or Seebeck coefficient. Those are of the holes alone, and count the undoped crystal's own among them.", "The values without an axis are for grains of all orientations side by side.", "While one sign of carrier conducts, the coefficient depends on how the relaxation time changes with energy, and not on its length. The second set of values has scattering in proportion to the density of states, which in doped crystals missed measurements by more, nearly always falling short, and sometimes had the wrong sign.", "The highest power factor is sought among the dopings of 10¹⁷ to 10²¹ per cm³ that give the coefficient the carriers' own sign, and leave the Fermi level within 0.5 eV of the gap.", "Doping only moves the Fermi level in the static crystal's bands, which is crude at 10²¹ per cm³. Phonon drag and polarons are left out, and whether the crystal can be so doped or so heated isn't calculated."], "caution": "Some of these results are doubtful; see the notes after them.", "values": {"net_doping_per_cm3": [1e+18, 1e+19, 1e+20, 1e+21], "seebeck_coefficient_microvolt_per_K": {"300 K": [471, 276, 108, 35], "600 K": [574, 377, 194, 67], "900 K": [449, 437, 250, 92]}, "seebeck_coefficient_with_scattering_by_density_of_states_microvolt_per_K": {"300 K": [418, 223, 52, 30], "600 K": [504, 308, 124, 50], "900 K": [480, 369, 183, 68]}, "seebeck_coefficient_by_axis_microvolt_per_K": {"a": {"300 K": [465, 269, 92, 27], "600 K": [554, 357, 173, 55], "900 K": [590, 417, 228, 79]}, "b": {"300 K": [471, 276, 113, 26], "600 K": [573, 376, 192, 52], "900 K": [605, 432, 240, 75]}, "c": {"300 K": [486, 292, 133, 46], "600 K": [604, 408, 225, 81], "900 K": [262, 464, 279, 108]}}, "conductivity_over_relaxation_time_1e18_per_ohm_m_s": {"300 K": [0.054, 0.54, 4.6, 28], "600 K": [0.043, 0.42, 3.8, 27], "900 K": [0.047, 0.36, 3.4, 26]}, "conductivity_over_relaxation_time_by_axis_1e18_per_ohm_m_s": {"a": {"300 K": [0.091, 0.9, 7.3, 32], "600 K": [0.065, 0.64, 5.5, 30], "900 K": [0.057, 0.49, 4.5, 29]}, "b": {"300 K": [0.029, 0.28, 2.5, 14], "600 K": [0.023, 0.23, 2.1, 13], "900 K": [0.022, 0.19, 1.8, 12]}, "c": {"300 K": [0.042, 0.42, 4.1, 38], "600 K": [0.04, 0.4, 4.0, 38], "900 K": [0.061, 0.4, 3.9, 38]}}, "undoped_seebeck_coefficient_microvolt_per_K": {"600 K": -1, "900 K": -31}, "undoped_seebeck_coefficient_with_scattering_by_density_of_states_microvolt_per_K": {"600 K": 470, "900 K": 225}, "undoped_seebeck_coefficient_by_axis_microvolt_per_K": {"a": {"600 K": 834, "900 K": 600}, "b": {"600 K": 847, "900 K": 617}, "c": {"600 K": -520, "900 K": -354}}, "undoped_conductivity_over_relaxation_time_1e18_per_ohm_m_s": {"600 K": 0.00074, "900 K": 0.03}, "undoped_conductivity_over_relaxation_time_by_axis_1e18_per_ohm_m_s": {"a": {"600 K": 0.00063, "900 K": 0.022}, "b": {"600 K": 0.00022, "900 K": 0.0084}, "c": {"600 K": 0.0014, "900 K": 0.06}}, "undoped_carriers_of_each_sign_per_cm3": {"600 K": 9100000000000000.0, "900 K": 4.2e+17}, "fermi_level_below_the_valence_band_top_eV": {"300 K": [-0.08, -0.02, 0.07, 0.28], "600 K": [-0.22, -0.1, 0.04, 0.28], "900 K": [-0.38, -0.21, -0.02, 0.27]}, "conductivity_mass_in_electron_masses": {"300 K": [0.52, 0.53, 0.61, 1.0], "600 K": [0.66, 0.67, 0.73, 1.0], "900 K": [0.79, 0.79, 0.84, 1.1]}, "seebeck_mass_in_electron_masses": {"300 K": [0.84, 0.84, 0.85, 1.2], "600 K": [0.93, 0.94, 0.98, 1.1], "900 K": [1.0, 1.0, 1.0, 1.1]}, "highest_power_factor_over_relaxation_time_1e10_W_per_m_K2_s": {"300 K": 5.8, "600 K": 16, "900 K": 27}, "doping_at_that_power_factor_per_cm3": {"300 K": 5e+19, "600 K": 3e+20, "900 K": 4e+20}, "seebeck_coefficient_at_that_power_factor_microvolt_per_K": {"300 K": 149, "600 K": 121, "900 K": 148}, "gap_of_these_bands_eV": 0.99}, "structure": {"cell": {"a": 7.953, "b": 12.875, "c": 3.896}, "sites": [["Zr", "2a", 0, 0, 0], ["Sn", "4h", 0.1628, 0.3479, 0.5], ["Se", "4g", 0.1099, 0.8011, 0], ["Se", "4h", 0.2237, 0.0505, 0.5]], "relaxed_in": "r²SCAN+rVV10", "starting_structure": "a calculated one from the Alexandria database"}, "ground_state": {"method": "r²SCAN+rVV10", "program": "dft", "energy_above_hull_meV_per_atom": 38, "magnetic_order": "none"}, "notes_on_the_results": {"notes": ["The bands are r²SCAN's, corrected by a fit to HSE06's own levels at 38 k-points. Near the edges the fit misses a point that is left out of it by about 2 meV, on average.", "The bands have a gap of 0.99 eV, against a gap of 0.70 eV in r²SCAN with spin–orbit coupling. HSE06 was made self-consistent on a thin k-mesh, which can widen a narrow gap by about 0.05 eV.", "The sums count the calculated bands' states within 1.2 eV of the band edges, with BoltzTraP2's limit on the Fermi function's argument (fd._FD_XMAX) set to 60. For the second set, our script finds the mean squared velocity at each energy in bins of 0.005 meV, on up to eight randomly shifted k-meshes.", "BoltzTraP2 interpolated the bands from 385 k-points that symmetry leaves distinct, and misses further points near the edges by about 4 meV. The crystal's lattice planes lie up to 12.9 Å apart, so each k-point near a band edge was put on a line of 12 across the zone, at right angles to those planes. As a check, the sums were repeated with lines of half as many, and with a Fourier series that is smoother from one line to the next, each time with other random shifts. That changes the given tables of Seebeck coefficients and conductivities by 2% or less, with a coefficient's size taken as at least 86 μV/K and at most 500.", "The undoped crystal's own electrons and holes change the coefficient by 10 μV/K or more up to 10¹⁸ per cm³ at 900 K, and the second set's often at heavier doping and lower temperature too. Those values hang on the gap, and on giving electrons and holes the same relaxation time.", "The undoped values hang on the gap, and the coefficient above all on the assumption that electrons and holes have the same relaxation time. At 600 and 900 K the two sets disagree even in its sign, so the bands alone don't settle it. At 600 K they hold only for a perfect crystal, since a real one's defects can outnumber so few carriers. At 300 K so few carriers cross the gap that they aren't given.", "The remaining notes are on the crystal's structure and ground state.", "At its size, the gap in r²SCAN+rVV10 is typically 20 to 40% too narrow, by our tests, and can be under half the real one."]}, "run_times": {"this_property": ["r²SCAN single point, 2 runs (14 atoms): 12 s (24 k-points) and 26 s (120 k-points) on 4 vCPUs (AMD EPYC).", "r²SCAN single point with band energies (14 atoms, 60 k-points, bands at 91 k-points): 16 s on 16 vCPUs (AMD EPYC).", "r²SCAN single point with band energies (14 atoms, 60 k-points, bands at 17 k-points): 20 s on 4 vCPUs (AMD EPYC).", "r²SCAN+SOC single point with band energies, 7 runs (14 atoms, 48 k-points): from 17 s (bands at 8 k-points) to 65 s (bands at 56 k-points) on 16 vCPUs, summing to 3.7 min.", "Gaussian-process model of a hybrid's correction to the bands, 3 runs: 1 to 2 s each on 4 vCPUs (Intel Xeon), summing to 5 s.", "HSE06+SOC single point with band energies, 5 runs (14 atoms, 18 k-points, bands at 6 k-points, light settings): 74 to 99 s each on 32 vCPUs (AMD EPYC), summing to 7.5 min.", "r²SCAN+SOC single point with band energies, 3 runs (14 atoms, 48 k-points): from 98 s to 1.8 min (both of those: bands at 54 k-points) on 16 vCPUs (Intel Xeon), summing to 5.0 min.", "BoltzTraP2, band interpolation and Boltzmann transport, 3 runs (14 atoms, 10 bands): from 9 s (385 irreducible k-points) to 10 s (298 irreducible k-points) on 4 vCPUs (AMD EPYC), summing to 28 s.", "Together these used 6.5 vCPU-hours."]}}